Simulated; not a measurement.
{"material": "amorphous Si₀.₇Ti₀.₃O₁.₂₂N₀.₅₂ on GaN", "family": "amorphous insulators on GaN and silicon carbide", "design": {"channel": "GaN", "host": "Si", "guest": "Ti", "share": 0.3, "nitrogen": 0.3}, "what": "one cell of amorphous Si₀.₇Ti₀.₃O₁.₂₂N₀.₅₂", "formula": "Ti13N22O53Si30", "method": "Quenched from the melt with the learned potential PET-MAD, which also gave the vibrations, and relaxed with its cell in r²SCAN (our DFT code). The gap with vibrations is from one snapshot, so its difference from the gap at rest is noisy. A gap is at Γ. It passes over one filled level for every 20 anions, and up to as many empty ones that are spread over fewer than ten atoms. The optical permittivity is from r²SCAN in VASP.", "check_against_measurements": {"summary": "Barriers for holes were compared with 18 photoemission values from three groups, mostly of simple oxides on GaN. A change of insulator within one group's values was 0.63 eV off, against 1.03 eV for predicting no change, but among the metal oxides alone it was hardly better than predicting no change. Barriers for electrons failed the same check (1.6 eV off, no better than no change), and oxynitrides, the interface's own dipole and the other properties are unchecked.", "properties": {"barrier for holes": {"bar": "missed, with an error in a change of 0.63 eV, where 0.5 was allowed and predicting no change gives 1.03", "least_change_taken_as_resolved": "0.65 eV"}}, "failed": {"barrier for electrons": "an error in a change of 1.63 eV, against a bar of 0.50 and 1.60 for predicting no change"}}, "known_limit": "Against 12 measured cases on GaN and SiC, ten of this method's conduction edges were within about 0.8 eV, as often high as low. MgO's was about 3 eV too low, and that of an oxide of Al and Ti 1.5 eV too high. So a change in the barrier for electrons between insulators was no better than predicting none.", "caveats": ["By our own rule, a cell is partly crystallised if its cations' strongest Bragg peak is over half a perfect crystal's. Glassy ones have 0.15 to 0.4 of it, and some lie between.", "The hybrid's gaps of these glasses can miss those of real films by about 2 eV either way. Silica's is 9.9 eV against a measured 8.9 (Afanas'ev and Stesmans, 2000), and MgO's barriers on GaN are 2.3 eV for holes and 0.1 for electrons, against a measured 1.2 and 2.8 (Supardan and colleagues, 2019)."], "quench_ps": 13.8, "partly_crystallised": false, "density_g_cm3": 2.664, "optical_permittivity_zz": 3.248, "gap_ev": {"r2scan": 2.817, "hse06": 3.942, "dielectric_dependent_pbe0": 5.165, "dielectric_dependent_pbe0_with_vibrations": 5.064}, "cations": {"Si": {"anions_around": 3.967, "median_bond_angstrom": 1.641}, "Ti": {"anions_around": 4.538, "median_bond_angstrom": 1.898}}, "largest_force_left_ev_angstrom": 0.049, "structure_from_learned_potential": {"lattice_angstrom": [[11.804, 0.0, 0.0], [0.0, 11.804, 0.0], [0.0, 0.0, 11.804]], "sites_fractional": [["O", 0.6754, 0.3268, 0.3931], ["Ti", 0.6403, 0.7212, 0.5066], ["O", 0.3418, 0.7808, 0.6421], ["O", 0.7913, 0.4488, 0.2095], ["O", 0.8257, 0.3483, 0.8001], ["N", 0.2372, 0.3825, 0.9158], ["Si", 0.4669, 0.1084, 0.008], ["Si", 0.0357, 0.5236, 0.6824], ["Ti", 0.5327, 0.1084, 0.5462], ["O", 0.4417, 0.2327, 0.5342], ["O", 0.4193, 0.3341, 0.7432], ["Si", 0.923, 0.4755, 0.2282], ["Si", 0.7674, 0.7066, 0.9856], ["O", 0.7244, 0.9698, 0.2501], ["Si", 0.8768, 0.344, 0.929], ["Si", 0.291, 0.3084, 0.0285], ["Si", 0.8793, 0.3306, 0.6757], ["Si", 0.4753, 0.8849, 0.8862], ["Si", 0.7236, 0.2037, 0.3563], ["O", 0.4839, 0.0213, 0.9035], ["N", 0.2608, 0.8586, 0.0392], ["O", 0.018, 0.3284, 0.4508], ["Si", 0.3383, 0.9074, 0.5854], ["O", 0.2158, 0.0241, 0.2054], ["Si", 0.7101, 0.4785, 0.0998], ["O", 0.2739, 0.8776, 0.4677], ["O", 0.4964, 0.8127, 0.0001], ["Si", 0.4842, 0.8042, 0.3262], ["Si", 0.4736, 0.4625, 0.1518], ["O", 0.3464, 0.8671, 0.8385], ["N", 0.028, 0.5576, 0.5416], ["O", 0.8845, 0.1943, 0.66], ["Ti", 0.572, 0.7134, 0.0969], ["O", 0.951, 0.5698, 0.1375], ["Ti", 0.2715, 0.3915, 0.7555], ["Si", 0.9409, 0.0788, 0.617], ["N", 0.7293, 0.7809, 0.6305], ["N", 0.9216, 0.9999, 0.9091], ["N", 0.5974, 0.3937, 0.1238], ["O", 0.1158, 0.8644, 0.8536], ["Ti", 0.2153, 0.7004, 0.0917], ["Si", 0.9948, 0.9244, 0.8207], ["N", 0.5932, 0.7506, 0.2499], ["O", 0.4355, 0.478, 0.2875], ["O", 0.9304, 0.5153, 0.3618], ["N", 0.8551, 0.2187, 0.9987], ["N", 0.0719, 0.7584, 0.1272], ["N", 0.0798, 0.1792, 0.297], ["O", 0.3448, 0.5287, 0.6502], ["Si", 0.1244, 0.4767, 0.908], ["Ti", 0.3279, 0.9317, 0.1606], ["O", 0.3698, 0.3905, 0.1012], ["O", 0.5865, 0.1849, 0.6705], ["O", 0.5168, 0.9381, 0.347], ["O", 0.0045, 0.3852, 0.6811], ["O", 0.2948, 0.6426, 0.4388], ["N", 0.8972, 0.7504, 0.2932], ["O", 0.2076, 0.2469, 0.7156], ["Ti", 0.1881, 0.0985, 0.7378], ["Si", 0.6515, 0.9711, 0.3661], ["O", 0.0314, 0.0255, 0.7141], ["O", 1.0, 0.4092, 0.9339], ["Ti", 0.6876, 0.4354, 0.4993], ["N", 0.6475, 0.1018, 0.4276], ["O", 0.7735, 0.4059, 0.9987], ["Si", 0.9921, 0.2, 0.4091], ["O", 0.8436, 0.9884, 0.5924], ["O", 0.1885, 0.2728, 0.1159], ["N", 0.1119, 0.7565, 0.3577], ["O", 0.0074, 0.3711, 0.2075], ["N", 0.3465, 0.8038, 0.2715], ["N", 0.7323, 0.8106, 0.0762], ["O", 0.2435, 0.5955, 0.2096], ["O", 0.4692, 0.5912, 0.1018], ["O", 0.928, 0.7948, 0.5224], ["Si", 0.5044, 0.2965, 0.6447], ["Si", 0.8108, 0.8624, 0.5476], ["Si", 0.0844, 0.0595, 0.2146], ["Ti", 0.6935, 0.2577, 0.082], ["N", 0.9098, 0.6908, 0.9541], ["O", 0.5627, 0.8452, 0.7895], ["Si", 0.0094, 0.6538, 0.0473], ["Ti", 0.9797, 0.6878, 0.4258], ["O", 0.0252, 0.0915, 0.0945], ["Si", 0.6441, 0.7475, 0.7386], ["O", 0.5808, 0.4036, 0.6046], ["Si", 0.0225, 0.8111, 0.2534], ["O", 0.4878, 0.7409, 0.4533], ["N", 0.7372, 0.7024, 0.8392], ["O", 0.692, 0.5853, 0.4586], ["Si", 0.8821, 0.7014, 0.8114], ["Ti", 0.3986, 0.6496, 0.5886], ["O", 0.4372, 0.033, 0.1186], ["Si", 0.2529, 0.7695, 0.3836], ["O", 0.2607, 0.0038, 0.6478], ["N", 0.69, 0.6062, 0.0521], ["O", 0.8581, 0.1893, 0.3834], ["O", 0.9282, 0.8214, 0.7597], ["O", 0.3662, 0.2005, 0.9879], ["O", 0.5877, 0.1734, 0.0182], ["O", 0.0206, 0.1085, 0.5095], ["Si", 0.2346, 0.9093, 0.9065], ["O", 0.7136, 0.198, 0.2186], ["O", 0.0158, 0.9498, 0.2607], ["O", 0.4595, 0.9726, 0.5746], ["Si", 0.9562, 0.4468, 0.4849], ["N", 0.7138, 0.8593, 0.4373], ["Si", 0.1259, 0.305, 0.2345], ["Si", 0.9309, 0.1008, 0.9981], ["N", 0.1326, 0.5963, 0.9931], ["O", 0.5558, 0.6691, 0.6536], ["O", 0.2201, 0.0479, 0.879], ["Ti", 0.7508, 0.8156, 0.2304], ["O", 0.2053, 0.3855, 0.3135], ["N", 0.8321, 0.4038, 0.5581], ["N", 0.1496, 0.5121, 0.7686], ["O", 0.9345, 0.5962, 0.7435], ["Ti", 0.2918, 0.5154, 0.323]]}, "structure_after_r2scan": {"lattice_angstrom": [[11.79, 0.131, -0.051], [0.131, 11.54, 0.253], [-0.051, 0.253, 12.013]], "sites_fractional": [["O", 0.6784, 0.3345, 0.3896], ["Ti", 0.6428, 0.7238, 0.5092], ["O", 0.3405, 0.7797, 0.6398], ["O", 0.7887, 0.4539, 0.2133], ["O", 0.8203, 0.3551, 0.8018], ["N", 0.2371, 0.3802, 0.9199], ["Si", 0.4687, 0.102, 0.009], ["Si", 0.032, 0.5234, 0.6841], ["Ti", 0.5278, 0.1109, 0.5348], ["O", 0.4363, 0.2413, 0.528], ["O", 0.4187, 0.325, 0.7397], ["Si", 0.9196, 0.4807, 0.2341], ["Si", 0.7659, 0.7123, 0.9835], ["O", 0.72, 0.9725, 0.2469], ["Si", 0.8734, 0.3451, 0.9285], ["Si", 0.2908, 0.3073, 0.0357], ["Si", 0.8759, 0.3322, 0.6816], ["Si", 0.4793, 0.8892, 0.8747], ["Si", 0.7265, 0.2089, 0.3543], ["O", 0.4818, 0.0267, 0.8989], ["N", 0.2674, 0.849, 0.0374], ["O", 0.0202, 0.3271, 0.4551], ["Si", 0.3317, 0.9095, 0.5789], ["O", 0.2162, 0.0268, 0.1981], ["Si", 0.7105, 0.4792, 0.1008], ["O", 0.2676, 0.8776, 0.4643], ["O", 0.5101, 0.8082, 0.983], ["Si", 0.4862, 0.8051, 0.3258], ["Si", 0.4749, 0.4578, 0.1542], ["O", 0.3498, 0.8652, 0.8352], ["N", 0.0253, 0.5563, 0.5434], ["O", 0.8818, 0.193, 0.6697], ["Ti", 0.5684, 0.7134, 0.0968], ["O", 0.9443, 0.5768, 0.1407], ["Ti", 0.2733, 0.3912, 0.7624], ["Si", 0.9385, 0.0781, 0.6224], ["N", 0.7341, 0.7785, 0.6311], ["N", 0.9354, 0.9896, 0.9211], ["N", 0.5995, 0.3921, 0.1211], ["O", 0.122, 0.853, 0.8538], ["Ti", 0.2133, 0.694, 0.0879], ["Si", 1.0, 0.9189, 0.8254], ["N", 0.5927, 0.7543, 0.2463], ["O", 0.439, 0.4669, 0.2884], ["O", 0.9278, 0.5176, 0.365], ["N", 0.8487, 0.2131, 0.9919], ["N", 0.0714, 0.7582, 0.1244], ["N", 0.0813, 0.177, 0.303], ["O", 0.3452, 0.5285, 0.6582], ["Si", 0.1211, 0.4749, 0.9086], ["Ti", 0.3258, 0.9275, 0.159], ["O", 0.3718, 0.3897, 0.102], ["O", 0.5852, 0.1799, 0.6571], ["O", 0.5156, 0.941, 0.3452], ["O", 0.0018, 0.3826, 0.6873], ["O", 0.3, 0.6373, 0.4397], ["N", 0.8987, 0.7529, 0.2941], ["O", 0.2054, 0.2506, 0.7184], ["Ti", 0.1858, 0.0992, 0.7359], ["Si", 0.6496, 0.9739, 0.3617], ["O", 0.0298, 0.0238, 0.7205], ["O", 0.9978, 0.406, 0.9338], ["Ti", 0.6867, 0.4371, 0.4978], ["N", 0.6439, 0.1066, 0.4191], ["O", 0.777, 0.4078, 0.0043], ["Si", 0.9942, 0.1982, 0.4137], ["O", 0.8403, 0.9914, 0.5934], ["O", 0.1896, 0.2771, 0.1248], ["N", 0.1136, 0.7518, 0.3537], ["O", 0.0086, 0.3768, 0.2149], ["N", 0.3476, 0.8045, 0.2751], ["N", 0.7382, 0.815, 0.0759], ["O", 0.2479, 0.5945, 0.2124], ["O", 0.4671, 0.5928, 0.1077], ["O", 0.9319, 0.7988, 0.5205], ["Si", 0.5006, 0.2963, 0.6382], ["Si", 0.8128, 0.8643, 0.5478], ["Si", 0.0849, 0.0635, 0.2149], ["Ti", 0.6956, 0.2526, 0.0797], ["N", 0.9074, 0.6902, 0.9514], ["O", 0.5625, 0.8586, 0.7739], ["Si", 0.0066, 0.655, 0.0473], ["Ti", 0.9806, 0.6905, 0.426], ["O", 0.0256, 0.1043, 0.0968], ["Si", 0.644, 0.7528, 0.7353], ["O", 0.5743, 0.408, 0.5975], ["Si", 0.0235, 0.8093, 0.2489], ["O", 0.4909, 0.74, 0.4533], ["N", 0.7346, 0.7091, 0.8402], ["O", 0.6956, 0.5896, 0.4547], ["Si", 0.8787, 0.7021, 0.8106], ["Ti", 0.4019, 0.6479, 0.5916], ["O", 0.4444, 0.0137, 0.1144], ["Si", 0.2534, 0.7679, 0.3833], ["O", 0.2546, 0.0042, 0.6435], ["N", 0.686, 0.6099, 0.0485], ["O", 0.8598, 0.1895, 0.3886], ["O", 0.9294, 0.8238, 0.7606], ["O", 0.3633, 0.1945, 0.9992], ["O", 0.5874, 0.1672, 0.0247], ["O", 0.0217, 0.1068, 0.5188], ["Si", 0.2388, 0.9021, 0.9048], ["O", 0.7254, 0.2029, 0.2187], ["O", 0.0166, 0.9505, 0.2564], ["O", 0.4519, 0.9749, 0.5642], ["Si", 0.9547, 0.4458, 0.4881], ["N", 0.7142, 0.8623, 0.4402], ["Si", 0.1279, 0.3067, 0.2411], ["Si", 0.9334, 0.0965, 0.9997], ["N", 0.1287, 0.5921, 0.9952], ["O", 0.5577, 0.6713, 0.6556], ["O", 0.2189, 0.0442, 0.8756], ["Ti", 0.7497, 0.8169, 0.2251], ["O", 0.2087, 0.3825, 0.3197], ["N", 0.831, 0.4039, 0.5601], ["N", 0.1458, 0.5115, 0.7707], ["O", 0.9284, 0.596, 0.7424], ["Ti", 0.2974, 0.5108, 0.3268]]}, "run_times": ["r²SCAN and HSE06 on the channel's crystal in our DFT code (4 atoms): 11 s on 16 vCPUs (Intel Xeon).", "melt, quench and vibrations of the glass with PET-MAD, 6 runs (118 atoms): 959 to 1,704 s each on 4 vCPUs (Intel Xeon).", "r²SCAN relaxation of the glass in our DFT code, 6 runs (118 atoms): 251 to 644 s each on 16 vCPUs (Intel Xeon).", "levels of the glass in our DFT code, once with HSE06 and twice with dielectric-dependent PBE0, 6 runs (118 atoms): 392 to 620 s each on 16 vCPUs (Intel Xeon).", "melt and quench of the insulator on the channel with PET-MAD, 10 runs (302 atoms): 765 to 1,683 s each on 16 vCPUs (AMD EPYC, Intel Xeon).", "r²SCAN relaxation of the stack in our DFT code, 10 runs (392 atoms): 387 to 962 s each on 16 vCPUs (Intel Xeon)."]}